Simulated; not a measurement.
{"formula": "C2H6N4S", "space_group": "C2/c", "property": "refractive index and optical absorption", "method": {"name": "r²SCAN+rVV10 by independent particles, moved to HSE06's gap, without excitons, local fields, phonons or spin–orbit coupling", "program": "dft", "known_error": "In our tests on three crystals of molecules or rare-gas atoms the refractive index was 6 to 9% too high, partly because their relaxed cells are denser than the measured ones."}, "notes": ["Local fields, which are strong in a molecule or a molecular ion, would lower the index most along its bonds, and can halve the birefringence.", "The onsets rest on HSE06's gap, which is too narrow in such crystals, and leave out excitons, which lower a real edge and so take back much of that error, or reverse it. In our two tests, that gap lay 0.3 and 0.4 eV above the measured edge of absorption.", "Coordinates of k are in the reciprocal axes of the conventional cell.", "The remaining notes are on the crystal's structure and ground state.", "In a crystal of molecules, the gap in r²SCAN+rVV10 was typically 35 to 45% narrower than by G₀W₀ in our tests."], "structure": {"cell": {"a": 13.436, "b": 5.314, "c": 13.514, "beta": 94.47}, "sites": [["C", "8f", 0.1604, -0.0041, 0.0879], ["C", "8f", 0.1873, 0.2846, 0.3647], ["H", "8f", 0.0419, 0.1676, 0.3349], ["H", "8f", 0.0491, 0.1986, 0.0156], ["H", "8f", 0.0577, 0.4829, 0.3686], ["H", "8f", 0.1689, 0.2904, 0.9893], ["H", "8f", 0.1793, 0.0606, 0.7992], ["H", "8f", 0.2007, 0.455, 0.6581], ["N", "8f", 0.088, 0.3159, 0.3522], ["N", "8f", 0.1236, 0.1848, 0.031], ["N", "8f", 0.2239, 0.0632, 0.3393], ["N", "8f", 0.2399, 0.4769, 0.4061], ["S", "8f", 0.0755, 0.1786, 0.6502]], "relaxed_in": "r²SCAN+rVV10", "starting_structure": "a measured one from the Crystallography Open Database"}, "values": {"refractive_index_at_long_wavelengths": 1.86, "electronic_permittivity": 3.46, "refractive_index_at_589_nm": 1.91, "refractive_index_at_589_nm_by_polarisation": {"along c": 1.75, "along b": 1.9, "perpendicular to the bc plane": 2.08}, "birefringence_at_long_wavelengths": 0.287, "birefringence_at_589_nm": 0.323, "abbe_number": 22, "onset_of_direct_absorption_at_1_per_μm_eV": 4.33, "onset_above_band_gap_eV": 0.1, "onset_of_direct_absorption_at_10_per_μm_eV": 4.43, "direct_absorption_at_589_nm_per_μm": 0, "efficiency_of_an_ideal_solar_cell_0.5_μm_thick_by_direct_absorption_percent": 0.0}, "ground_state": {"method": "r²SCAN+rVV10", "program": "dft", "energy_above_hull_meV_per_atom": 34, "magnetic_order": "none"}, "notes_on_the_results": {"notes": ["Every transition is moved up by 0.85 eV, which makes the least direct gap 4.32 eV, as in HSE06. The band gap in HSE06 is 4.24 eV, and without phonons nothing is absorbed between the two.", "The transition across r²SCAN+rVV10's least direct gap, at a point near k = (1, 0.18, 0), is weak: its Kane energy 2|p|²/m is 0.05 eV, as a mean over polarisations. The first transition at that point whose mean Kane energy is 1 eV or more lies 0.83 eV higher.", "The polarisations' onsets lie close together: their spread, from where one reaches 1 per μm to where all do, is 0.03 eV.", "Up to 11 eV, the mean ε₂, smoothed by 0.1 eV, has peaks of 5.7 at 5.7 eV and 3.4 at 8.6 eV.", "The remaining notes are on the crystal's structure and ground state.", "Its volume ends 6% smaller than in the measured structure from which it began. The calculation leaves out thermal and zero-point expansion."]}, "run_times": {"this_property": ["HSE06 single point with band energies (52 atoms, 12 k-points, bands at 5 k-points): 19 s on 16 vCPUs (AMD EPYC).", "r²SCAN+rVV10 single point with independent-particle optics (52 atoms, 40 k-points, 20-point k-mesh for the optics, 201 bands, k·p interpolation between the k-points): 32 s on 16 vCPUs (Intel Xeon).", "r²SCAN+rVV10 single point with independent-particle optics (52 atoms, 40 k-points, 1 k-point for the optics, 72 empty bands): 12 s on 16 vCPUs (AMD EPYC).", "Together these used 17 vCPU-minutes."]}}